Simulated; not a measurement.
{"material": "Al₃Sc(111) on Sc-ended ScB₂(0001) (aluminium diboride structure)", "family": "metal films on borides", "design": {"metal": "Al3Sc(111)", "substrate": "ScB2(0001):Sc"}, "interface": "Al₃Sc(111) on Sc-ended ScB₂(0001) (aluminium diboride structure)", "metal_structure": "L1₂", "model": "A clean film on a clean face, at 0 K. It is strained to a common cell with at least six of its atoms to a layer, and never to a smaller one or a multiple of that, even where the two lattices match, so it usually meets the face at many different sites. The work of adhesion is the work to part them, or twice the metal's surface energy if that is less. The contact angle follows from it by the Young–Dupré equation.", "method": "r²SCAN+rVV10 with PAW at 450 eV, in the DFT code. The learned potential PET-MAD searched for the face's reconstruction and the film's placing, and DFT relaxed the lowest that it found, with the ceramic's lower half held and the film's outer layers rigid. There is no dipole correction. Each material's crystal and surface energy, and an insulator's band edges, were calculated once beforehand, and aren't among this design's timed runs.", "check_against_measurements": {"summary": "The work of adhesion was compared with published wetting, mostly read at second hand (Samsonov 1973, Passerone 2006 and 2007, and others). Nearly all is of liquid drops, whose works were divided by 0.78, the median ratio of the liquids' measured tensions to the calculated surface energies. On 18 pairs, changes were 1.21 J/m² off, against 1.36 for predicting none. All 18 were calculated to wet fully, though 13 were measured at over 90°, perhaps on oxidised faces. Each value is then twice the metal's surface energy, whatever the substrate. With one disputed pair, Cu on TiB₂, the method is no better than predicting no change. The height is unchecked. Those pairs are all on TiB₂, ZrB₂ and HfB₂, so the other borides are unchecked, as are films of Sb, Bi and compounds.", "properties": {"work of adhesion": {"bar": "missed, with an error in a change of 1.21 J/m² where at most 0.45 was allowed, and 55% of signs right where 80% were needed", "least_change_taken_as_resolved": "1.3 J/m²"}}}, "warnings": ["This face's ending names its highest atoms, or an ionic crystal's highest cation, which needn't make up its whole outer plane.", "The film is perfectly ordered, and none of its elements is let gather at a face. Its contact angle is only formal."], "work_of_adhesion_J_per_m2": 2.71, "work_to_part_J_per_m2": 2.71, "work_to_part_before_sides_relax_J_per_m2": 2.84, "work_to_part_by_PET_MAD_J_per_m2": 2.55, "given_back_as_sides_relax_J_per_m2": {"film": 0.1, "ceramic": 0.03}, "contact_angle_degrees": 36, "metal_surface_energy_J_per_m2": 1.5, "ceramic_surface_energy_mean_of_both_faces_J_per_m2": 3.67, "first_layer_above_highest_ceramic_atom_angstrom": 2.62, "first_layer_to_nearest_ceramic_atom": {"Al–B": {"least_angstrom": 4.23, "mean_angstrom": 4.36, "film_atoms": 12, "film_atoms_near_the_least": 12, "near_means_within_angstrom": 0.35}, "Al–Sc": {"least_angstrom": 2.82, "mean_angstrom": 2.9, "film_atoms": 12, "film_atoms_near_the_least": 12, "near_means_within_angstrom": 0.35}, "Sc–B": {"least_angstrom": 4.52, "mean_angstrom": 4.61, "film_atoms": 4, "film_atoms_near_the_least": 4, "near_means_within_angstrom": 0.35}, "Sc–Sc": {"least_angstrom": 2.89, "mean_angstrom": 3.09, "film_atoms": 4, "film_atoms_near_the_least": 4, "near_means_within_angstrom": 0.35}}, "in_the_top_angstrom_of_a_cell_of_the_bare_face": "1 Sc", "area_angstrom2": 111.0, "film_principal_strains": [-0.019, -0.019], "angle_as_laid_between_film_shortest_in_plane_bond_and_face_shortest_repeat_degrees": 13.9, "k_mesh": [3, 3, 1], "crystals": ["ScB₂ is indexed in P6/mmm, with a = 3.139 Å, c = 3.518 Å, as DFT relaxed it. It started from the Crystallography Open Database's entry 1510831, which PET-MAD relaxed first.", "Al₃Sc is indexed in Pm-3m, with a = 4.079 Å, as DFT relaxed it. It started from the Materials Project's entry mp-2121, which PET-MAD relaxed first."], "structure_relaxed_by_PET_MAD": {"cell_angstrom": [[-10.988, 2.719, 0.0], [3.139, -10.875, 0.0], [0.0, 0.0, 29.49]], "elements": ["B", "B", "B", "B", "B", "B", "B", "B", "B", "B", "B", "B", "B", "B", "B", "B", "B", "B", "B", "B", "B", "B", "B", "B", "B", "B", "Sc", "Sc", "Sc", "Sc", "Sc", "Sc", "Sc", "Sc", "Sc", "Sc", "Sc", "Sc", "Sc", "B", "B", "B", "B", "B", "B", "B", "B", "B", "B", "B", "B", "B", "B", "B", "B", "B", "B", "B", "B", "B", "B", "B", "B", "B", "B", "Sc", "Sc", "Sc", "Sc", "Sc", "Sc", "Sc", "Sc", "Sc", "Sc", "Sc", "Sc", "Sc", "B", "B", "B", "B", "B", "B", "B", "B", "B", "B", "B", "B", "B", "B", "B", "B", "B", "B", "B", "B", "B", "B", "B", "B", "B", "B", "Sc", "Sc", "Sc", "Sc", "Sc", "Sc", "Sc", "Sc", "Sc", "Sc", "Sc", "Sc", "Sc", "Al", "Al", "Al", "Al", "Al", "Al", "Al", "Al", "Al", "Al", "Al", "Al", "Sc", "Sc", "Sc", "Sc", "Al", "Al", "Al", "Al", "Al", "Al", "Al", "Al", "Al", "Al", "Al", "Al", "Sc", "Sc", "Sc", "Sc", "Al", "Al", "Al", "Al", "Al", "Al", "Al", "Al", "Al", "Al", "Al", "Al", "Sc", "Sc", "Sc", "Sc", "Al", "Al", "Al", "Al", "Al", "Al", "Al", "Al", "Al", "Al", "Al", "Al", "Sc", "Sc", "Sc", "Sc"], "positions_angstrom": [[-4.713, -6.345, 5.5], [-6.283, -3.626, 5.5], [-7.852, -0.907, 5.5], [-9.422, 1.812, 5.5], [-1.574, -6.345, 5.5], [-3.143, -3.626, 5.5], [-4.713, -0.907, 5.5], [-3.143, -9.064, 5.5], [1.566, -6.345, 5.5], [-0.004, -3.626, 5.5], [-1.574, -0.907, 5.5], [-0.004, -9.064, 5.5], [-7.852, -6.345, 5.5], [-3.14, -7.254, 5.5], [-4.71, -4.535, 5.5], [-6.279, -1.816, 5.5], [-7.849, 0.903, 5.5], [-0.0, -7.254, 5.5], [-1.57, -4.535, 5.5], [-3.14, -1.816, 5.5], [-4.71, 0.903, 5.5], [-7.849, -4.535, 5.5], [-9.419, -1.816, 5.5], [-0.0, -1.816, 5.5], [1.569, -9.973, 5.5], [-6.279, -7.254, 5.5], [-4.711, -8.158, 7.097], [-6.28, -5.439, 7.097], [-7.85, -2.72, 7.097], [-9.42, -0.002, 7.097], [-1.571, -8.158, 7.097], [-3.141, -5.439, 7.097], [-4.711, -2.72, 7.097], [-6.28, -0.002, 7.097], [1.568, -8.158, 7.097], [-0.002, -5.439, 7.097], [-1.571, -2.72, 7.097], [-3.141, -0.002, 7.097], [-0.002, -0.002, 7.097], [-4.709, -6.344, 8.917], [-6.279, -3.625, 8.917], [-7.849, -0.906, 8.917], [-9.418, 1.812, 8.917], [-1.57, -6.344, 8.917], [-3.139, -3.625, 8.917], [-4.709, -0.906, 8.917], [-3.139, -9.063, 8.917], [1.57, -6.344, 8.917], [-0.0, -3.625, 8.917], [-1.57, -0.906, 8.917], [-0.0, -9.063, 8.917], [-7.849, -6.344, 8.917], [-3.139, -7.25, 8.917], [-4.709, -4.531, 8.917], [-6.279, -1.812, 8.917], [-7.849, 0.906, 8.917], [-0.0, -7.25, 8.917], [-1.57, -4.531, 8.917], [-3.139, -1.812, 8.917], [-4.709, 0.906, 8.917], [-7.849, -4.531, 8.917], [-9.418, -1.812, 8.917], [-0.0, -1.812, 8.917], [1.57, -9.969, 8.917], [-6.279, -7.25, 8.917], [-4.706, -8.151, 10.668], [-6.274, -5.433, 10.673], [-7.846, -2.72, 10.675], [-9.419, 0.002, 10.669], [-1.571, -8.152, 10.671], [-3.135, -5.428, 10.675], [-4.709, -2.714, 10.684], [-6.281, -0.001, 10.674], [1.57, -8.153, 10.67], [0.001, -5.431, 10.67], [-1.573, -2.709, 10.675], [-3.146, 0.005, 10.677], [-0.003, 0.006, 10.669], [-4.69, -6.336, 12.467], [-6.281, -3.642, 12.481], [-7.851, -0.92, 12.469], [-9.418, 1.817, 12.449], [-1.561, -6.332, 12.46], [-3.122, -3.614, 12.484], [-4.724, -0.893, 12.484], [-3.144, -9.066, 12.452], [1.574, -6.349, 12.46], [-0.0, -3.612, 12.452], [-1.584, -0.889, 12.473], [-0.011, -9.057, 12.462], [-7.841, -6.342, 12.45], [-3.128, -7.241, 12.451], [-4.694, -4.54, 12.482], [-6.292, -1.816, 12.482], [-7.85, 0.902, 12.455], [0.002, -7.246, 12.457], [-1.56, -4.509, 12.471], [-3.137, -1.794, 12.484], [-4.727, 0.905, 12.473], [-7.835, -4.543, 12.468], [-9.414, -1.82, 12.452], [-0.001, -1.8, 12.457], [1.56, -9.961, 12.454], [-6.269, -7.248, 12.454], [-4.692, -8.159, 14.144], [-6.242, -5.495, 14.21], [-7.872, -2.77, 14.201], [-9.424, 0.003, 14.146], [-1.58, -8.139, 14.165], [-3.069, -5.427, 14.196], [-4.714, -2.721, 14.127], [-6.347, 0.002, 14.218], [1.567, -8.162, 14.162], [0.024, -5.423, 14.163], [-1.531, -2.648, 14.211], [-3.177, 0.06, 14.205], [3.143, -10.85, 14.148], [-15.183, -9.932, 16.834], [-16.912, -4.692, 16.706], [-9.826, -11.676, 16.841], [-11.263, -6.067, 16.725], [-16.007, -7.348, 16.697], [-17.732, -1.822, 16.807], [-10.398, -8.938, 16.862], [-12.175, -3.396, 16.734], [-13.111, -8.052, 16.807], [-15.083, -2.684, 16.864], [-7.765, -9.54, 16.712], [-9.407, -3.961, 16.72], [-7.01, -12.183, 16.943], [-8.588, -6.742, 16.941], [-12.503, -10.799, 17.011], [-14.096, -5.366, 16.943], [-10.563, -2.9, 19.224], [-8.961, -8.342, 19.244], [-16.077, -1.528, 19.263], [-14.458, -6.968, 19.225], [-8.208, -11.049, 19.225], [-9.771, -5.579, 19.216], [-13.681, -9.644, 19.26], [-15.29, -4.243, 19.241], [-5.434, -11.691, 19.238], [-7.018, -6.263, 19.226], [-10.916, -10.384, 19.269], [-12.49, -4.928, 19.219], [-13.328, -2.241, 19.266], [-11.682, -7.648, 19.256], [-7.821, -3.515, 19.25], [-6.233, -8.999, 19.229], [-6.623, -10.585, 21.635], [-8.193, -5.148, 21.635], [-12.117, -9.226, 21.635], [-13.687, -3.788, 21.635], [-5.838, -13.304, 21.635], [-7.408, -7.866, 21.635], [-11.332, -11.945, 21.635], [-12.902, -6.507, 21.635], [-8.585, -12.624, 21.635], [-10.155, -7.187, 21.635], [-14.079, -11.265, 21.635], [-15.649, -5.827, 21.635], [-14.864, -8.546, 21.635], [-16.434, -3.108, 21.635], [-9.37, -9.906, 21.635], [-10.94, -4.468, 21.635], [-15.256, -10.132, 23.99], [-16.826, -4.694, 23.99], [-9.762, -11.491, 23.99], [-11.332, -6.054, 23.99], [-16.041, -7.413, 23.99], [-17.611, -1.976, 23.99], [-10.547, -8.773, 23.99], [-12.117, -3.335, 23.99], [-13.294, -8.093, 23.99], [-14.864, -2.655, 23.99], [-7.8, -9.452, 23.99], [-9.37, -4.015, 23.99], [-7.016, -12.171, 23.99], [-8.585, -6.734, 23.99], [-12.51, -10.812, 23.99], [-14.079, -5.374, 23.99]]}, "structure_relaxed_by_DFT": {"cell_angstrom": [[-10.988, 2.719, 0.0], [3.139, -10.875, 0.0], [0.0, 0.0, 29.49]], "elements": ["B", "B", "B", "B", "B", "B", "B", "B", "B", "B", "B", "B", "B", "B", "B", "B", "B", "B", "B", "B", "B", "B", "B", "B", "B", "B", "Sc", "Sc", "Sc", "Sc", "Sc", "Sc", "Sc", "Sc", "Sc", "Sc", "Sc", "Sc", "Sc", "B", "B", "B", "B", "B", "B", "B", "B", "B", "B", "B", "B", "B", "B", "B", "B", "B", "B", "B", "B", "B", "B", "B", "B", "B", "B", "Sc", "Sc", "Sc", "Sc", "Sc", "Sc", "Sc", "Sc", "Sc", "Sc", "Sc", "Sc", "Sc", "B", "B", "B", "B", "B", "B", "B", "B", "B", "B", "B", "B", "B", "B", "B", "B", "B", "B", "B", "B", "B", "B", "B", "B", "B", "B", "Sc", "Sc", "Sc", "Sc", "Sc", "Sc", "Sc", "Sc", "Sc", "Sc", "Sc", "Sc", "Sc", "Al", "Al", "Al", "Al", "Al", "Al", "Al", "Al", "Al", "Al", "Al", "Al", "Sc", "Sc", "Sc", "Sc", "Al", "Al", "Al", "Al", "Al", "Al", "Al", "Al", "Al", "Al", "Al", "Al", "Sc", "Sc", "Sc", "Sc", "Al", "Al", "Al", "Al", "Al", "Al", "Al", "Al", "Al", "Al", "Al", "Al", "Sc", "Sc", "Sc", "Sc", "Al", "Al", "Al", "Al", "Al", "Al", "Al", "Al", "Al", "Al", "Al", "Al", "Sc", "Sc", "Sc", "Sc"], "positions_angstrom": [[-4.713, -6.345, 5.5], [-6.283, -3.626, 5.5], [-7.852, -0.907, 5.5], [-9.422, 1.812, 5.5], [-1.574, -6.345, 5.5], [-3.143, -3.626, 5.5], [-4.713, -0.907, 5.5], [-3.143, -9.064, 5.5], [1.566, -6.345, 5.5], [-0.004, -3.626, 5.5], [-1.574, -0.907, 5.5], [-0.004, -9.064, 5.5], [-7.852, -6.345, 5.5], [-3.14, -7.254, 5.5], [-4.71, -4.535, 5.5], [-6.279, -1.816, 5.5], [-7.849, 0.903, 5.5], [-0.0, -7.254, 5.5], [-1.57, -4.535, 5.5], [-3.14, -1.816, 5.5], [-4.71, 0.903, 5.5], [-7.849, -4.535, 5.5], [-9.419, -1.816, 5.5], [-0.0, -1.816, 5.5], [1.569, -9.973, 5.5], [-6.279, -7.254, 5.5], [-4.711, -8.158, 7.097], [-6.28, -5.439, 7.097], [-7.85, -2.72, 7.097], [-9.42, -0.002, 7.097], [-1.571, -8.158, 7.097], [-3.141, -5.439, 7.097], [-4.711, -2.72, 7.097], [-6.28, -0.002, 7.097], [1.568, -8.158, 7.097], [-0.002, -5.439, 7.097], [-1.571, -2.72, 7.097], [-3.141, -0.002, 7.097], [-0.002, -0.002, 7.097], [-4.709, -6.344, 8.917], [-6.279, -3.625, 8.917], [-7.849, -0.906, 8.917], [-9.418, 1.812, 8.917], [-1.57, -6.344, 8.917], [-3.139, -3.625, 8.917], [-4.709, -0.906, 8.917], [-3.139, -9.063, 8.917], [1.57, -6.344, 8.917], [0.0, -3.625, 8.917], [-1.57, -0.906, 8.917], [0.0, -9.063, 8.917], [-7.849, -6.344, 8.917], [-3.139, -7.25, 8.917], [-4.709, -4.531, 8.917], [-6.279, -1.812, 8.917], [-7.849, 0.906, 8.917], [0.0, -7.25, 8.917], [-1.57, -4.531, 8.917], [-3.139, -1.812, 8.917], [-4.709, 0.906, 8.917], [-7.849, -4.531, 8.917], [-9.418, -1.812, 8.917], [0.0, -1.812, 8.917], [1.57, -9.969, 8.917], [-6.279, -7.25, 8.917], [-4.705, -8.156, 10.65], [-6.273, -5.437, 10.653], [-7.845, -2.724, 10.652], [-9.42, -0.003, 10.65], [-1.572, -8.157, 10.652], [-3.136, -5.432, 10.654], [-4.709, -2.719, 10.654], [-6.281, -0.005, 10.653], [1.571, -8.158, 10.651], [0.001, -5.435, 10.652], [-1.573, -2.714, 10.654], [-3.145, 0.0, 10.653], [-0.002, 0.003, 10.65], [-4.69, -6.343, 12.447], [-6.275, -3.638, 12.456], [-7.856, -0.922, 12.445], [-9.418, 1.814, 12.427], [-1.564, -6.335, 12.442], [-3.129, -3.615, 12.458], [-4.722, -0.903, 12.457], [-3.139, -9.067, 12.434], [1.577, -6.35, 12.441], [-0.001, -3.62, 12.436], [-1.579, -0.889, 12.449], [-0.009, -9.062, 12.441], [-7.844, -6.342, 12.434], [-3.134, -7.244, 12.434], [-4.695, -4.534, 12.46], [-6.288, -1.822, 12.459], [-7.853, 0.899, 12.437], [-0.0, -7.248, 12.445], [-1.561, -4.515, 12.45], [-3.145, -1.798, 12.461], [-4.726, 0.906, 12.447], [-7.84, -4.544, 12.444], [-9.415, -1.818, 12.431], [-0.003, -1.803, 12.437], [1.562, -9.966, 12.432], [-6.27, -7.25, 12.436], [-4.696, -8.172, 14.102], [-6.24, -5.498, 14.154], [-7.872, -2.78, 14.156], [-9.431, -0.0, 14.103], [-1.577, -8.139, 14.12], [-3.072, -5.429, 14.154], [-4.714, -2.722, 14.085], [-6.353, -0.004, 14.159], [1.559, -8.167, 14.119], [0.025, -5.436, 14.123], [-1.534, -2.65, 14.153], [-3.182, 0.057, 14.156], [3.146, -10.853, 14.105], [-15.186, -9.937, 16.817], [-16.92, -4.697, 16.662], [-9.823, -11.674, 16.804], [-11.257, -6.072, 16.682], [-16.005, -7.347, 16.652], [-17.731, -1.844, 16.782], [-10.406, -8.943, 16.837], [-12.178, -3.408, 16.697], [-13.125, -8.056, 16.776], [-15.082, -2.693, 16.851], [-7.768, -9.55, 16.669], [-9.415, -3.959, 16.68], [-7.014, -12.183, 16.88], [-8.584, -6.751, 16.877], [-12.509, -10.809, 16.974], [-14.101, -5.373, 16.88], [-10.57, -2.902, 19.192], [-8.958, -8.338, 19.216], [-16.077, -1.522, 19.24], [-14.458, -6.965, 19.194], [-8.207, -11.059, 19.196], [-9.77, -5.581, 19.184], [-13.675, -9.656, 19.237], [-15.286, -4.26, 19.22], [-5.448, -11.696, 19.21], [-7.026, -6.27, 19.194], [-10.93, -10.39, 19.244], [-12.492, -4.935, 19.186], [-13.334, -2.249, 19.199], [-11.677, -7.654, 19.187], [-7.823, -3.515, 19.184], [-6.234, -9.005, 19.158], [-6.627, -10.588, 21.594], [-8.196, -5.151, 21.594], [-12.121, -9.229, 21.594], [-13.69, -3.791, 21.594], [-5.842, -13.307, 21.594], [-7.412, -7.869, 21.594], [-11.336, -11.948, 21.594], [-12.906, -6.51, 21.594], [-8.589, -12.627, 21.594], [-10.158, -7.19, 21.594], [-14.083, -11.268, 21.594], [-15.652, -5.83, 21.594], [-14.868, -8.549, 21.594], [-16.437, -3.112, 21.594], [-9.374, -9.909, 21.594], [-10.943, -4.471, 21.594], [-15.26, -10.135, 23.949], [-16.83, -4.698, 23.949], [-9.766, -11.494, 23.949], [-11.336, -6.057, 23.949], [-16.045, -7.416, 23.949], [-17.615, -1.979, 23.949], [-10.551, -8.776, 23.949], [-12.121, -3.338, 23.949], [-13.298, -8.096, 23.949], [-14.868, -2.658, 23.949], [-7.804, -9.455, 23.949], [-9.374, -4.018, 23.949], [-7.019, -12.174, 23.949], [-8.589, -6.737, 23.949], [-12.513, -10.815, 23.949], [-14.083, -5.377, 23.949]]}, "run_times": ["search of a film's placings with PET-MAD (181 atoms): 45 s on 16 vCPUs (Intel Xeon).", "r²SCAN+rVV10 relaxation of a slab, 5 runs (64 to 181 atoms): 46 to 311 s each on 16 vCPUs (AMD EPYC, Intel Xeon)."]}